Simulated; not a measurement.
{"formula": "Ag3ClF4", "space_group": "Cc", "property": "electric field gradients and quadrupole couplings", "method": {"name": "r²SCAN", "program": "dft", "known_error": "In our tests on 74 crystals, none a known magnet or with a U, 83 quadrupole couplings lay typically 10% from the measured ones, but small ones can be far off, and in four salts with nearly degenerate d orbitals Fe's Mössbauer splittings were mostly 1.6 to 3 times too large."}, "notes": ["The gradients are for atoms at rest. Vzz is the tensor's principal value of largest size. A coupling is the size of eQVzz/h, for the isotope's tabulated quadrupole moment Q (Stone, IAEA, INDC(NDS)-0833, 2021). A site's number counts its element's sites in the structure's order.", "The gradients are those of the magnetic state, whose order, uneven filling of the orbitals or slight distortion can give a site a gradient or an asymmetry that the structure's symmetry forbids. Where it makes a site's atoms differ, the largest is given. An NQR line leaves out the hyperfine field of that order, which would split it.", "The remaining notes are on the crystal's structure and ground state.", "r²SCAN can choose the wrong magnetic order, or give one to a crystal that really has none."], "caution": "Some of these results are doubtful; see the notes after them.", "values": {"sites": {"Ag1": {"Vzz_1e21_V_per_m2": 5.13, "asymmetry": 0.5}, "Ag2": {"Vzz_1e21_V_per_m2": -9.58, "asymmetry": 0.64}, "Ag3": {"Vzz_1e21_V_per_m2": -1.34, "asymmetry": 0.85}, "Cl": {"Vzz_1e21_V_per_m2": -8.44, "asymmetry": 0.55, "Vzz_axis": "at 87° to its shortest bond (to Ag)", "isotope": "35Cl", "quadrupole_coupling_size_MHz": 16.7, "highest_NQR_line_MHz": 8.75}, "F1": {"Vzz_1e21_V_per_m2": -9.27, "asymmetry": 0.54}, "F2": {"Vzz_1e21_V_per_m2": 17.3, "asymmetry": 0.22}, "F3": {"Vzz_1e21_V_per_m2": 17.1, "asymmetry": 0.19}, "F4": {"Vzz_1e21_V_per_m2": 10.3, "asymmetry": 0.73}}}, "structure": {"cell": {"a": 13.103, "b": 5.802, "c": 7.656, "beta": 111.77}, "sites": [["Ag", "4a", 0, -0.0014, 0], ["Ag", "4a", 0.1017, 0.4919, 0.2313], ["Ag", "4a", 0.3032, -0.0013, 0.1272], ["Cl", "4a", 0.3047, 0.2649, 0.8788], ["F", "4a", 0.0962, 0.317, 0.4779], ["F", "4a", 0.1832, 0.2031, 0.1797], ["F", "4a", 0.4176, 0.2116, 0.5692], ["F", "4a", 0.5159, 0.2871, 0.2694]], "relaxed_in": "r²SCAN", "starting_structure": "a calculated one from the Alexandria database"}, "ground_state": {"method": "r²SCAN", "program": "dft", "energy_above_hull_meV_per_atom": 16, "magnetic_order": "ferrimagnetic"}, "notes_on_the_results": {"notes": ["By Löwdin's projections, Cl's p orbital along the axis of Vzz holds 1.91 electrons, and the two across it 1.78 each on average. These counts move charge from anions to cations, so they compare only between sites with like neighbours, and to about 0.03 electron. In our tests an imbalance of under 0.2 electron followed the gradient poorly.", "Where the asymmetry is near 1, Vzz's sign and axis say little.", "The remaining notes are on the crystal's structure and ground state.", "The crystal's relaxation moved far from the starting structure.", "Without a U, the gap in r²SCAN of a compound with moments on an open d shell can be several times too narrow."]}, "run_times": {"this_property": ["r²SCAN single point with electric field gradients (16 atoms, 240 k-points, spin-polarised): 2.1 min on 16 vCPUs (Intel Xeon).", "r²SCAN single point (16 atoms, 240 k-points, spin-polarised): 75 s on 16 vCPUs (AMD EPYC).", "Together these used 54 vCPU-minutes."]}}